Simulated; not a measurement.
{"formula": "Bi4Ta2O11", "space_group": "P-1", "property": "phonon spectrum", "method": {"name": "harmonic phonons by finite displacements in r²SCAN", "program": "The DFT code for the forces and phonopy 4.13 for the interpolation, with our own scripts for the force constants and sums", "known_error": "In our tests of r²SCAN on insulators without moments, the highest optical frequency at Γ, without any longitudinal shift, was typically 1.3% from the measured one (91 crystals) and the entropy at 298 K 1.2% (62), with nine in ten within about 6 and 4%, but one soft polar mode was 30% too low."}, "notes": ["The force constants are from frozen waves at 8 distinct wavevectors, on a superlattice that is at least 13 Å across.", "The LO–TO splitting is from Born charges and ε∞ found by perturbation theory with r²SCAN.", "The sums over the modes are given whether or not the crystal survives to each temperature, and leave out anharmonicity and thermal expansion.", "An instability between the calculated wavevectors could be missed, as could a weak one to a uniform strain.", "The Debye temperature is that of a Debye spectrum with the same mean frequency, and can lie far from the usual one, which rests on the sound waves.", "The dispersion's lines are in the reciprocal axes of the conventional cell, and run from Γ up to the wave that doubles the primitive cell. A point with * is interpolated, which is least sure for the lowest branches, and can make a real mode imaginary. At ζ = 0 the longitudinal modes have their shift for that direction. Only the lowest and the highest modes are listed, and … stands for the rest.", "Wavevectors q are in the reciprocal axes of the conventional cell.", "The vibrations are calculated without spin–orbit coupling, which can shift them with such heavy atoms.", "The remaining notes are on the crystal's structure and ground state.", "With spin–orbit coupling a gap in r²SCAN is usually too narrow, so it needn't be nearer the real one than the gap without."], "caution": "The crystal's structure or ground state is in some doubt; see the notes after the results.", "structure": {"cell": {"a": 6.613, "b": 7.668, "c": 9.942, "alpha": 79.01, "beta": 89.57, "gamma": 89.87}, "sites": [["Bi", "2i", 0.0679, 0.0488, 0.3169], ["Bi", "2i", 0.1096, 0.5459, 0.3317], ["Bi", "2i", 0.2491, 0.8732, 0.023], ["Bi", "2i", 0.2644, 0.3749, 0.0196], ["Ta", "2i", 0.4105, 0.2024, 0.6906], ["Ta", "2i", 0.4155, 0.703, 0.6865], ["O", "2i", 0.0408, 0.0875, 0.1049], ["O", "2i", 0.0947, 0.6131, 0.118], ["O", "2i", 0.1316, 0.2576, 0.651], ["O", "2i", 0.1315, 0.6565, 0.673], ["O", "2i", 0.2832, 0.2691, 0.2623], ["O", "2i", 0.2862, 0.8542, 0.2629], ["O", "2i", 0.3428, 0.9464, 0.713], ["O", "2i", 0.3884, 0.1754, 0.8947], ["O", "2i", 0.4123, 0.6335, 0.9014], ["O", "2i", 0.4821, 0.4537, 0.685], ["O", "2i", 0.4941, 0.7823, 0.4998]], "relaxed_in": "r²SCAN", "starting_structure": "a calculated one from the Materials Project"}, "values": {"has_imaginary_modes": false, "highest_frequency_cm-1": 902, "optical_frequencies_at_gamma_cm-1": [42, 47, 50, 51, 54, 56, 61, 61, 62, 65, 71, 74, 78, 85, 85, 90, 91, 92, 105, 116, 117, 119, 120, 123, 124, 127, 135, 138, 144, 145, 152, 154, 155, 163, 166, 169, 174, 192, 193, 203, 208, 216, 223, 223, 230, 233, 240, 246, 247, 251, 260, 269, 277, 279, 282, 286, 294, 296, 298, 304, 313, 328, 334, 341, 353, 360, 368, 371, 383, 386, 390, 398, 403, 425, 426, 436, 444, 449, 455, 485, 496, 501, 506, 518, 520, 542, 553, 558, 584, 592, 602, 607, 634, 646, 662, 729, 838, 866, 902], "frequencies_at_zone_boundary_cm-1": {"q = (0, 0, 1/2)": [20, 21, 40, 43, 47, 50, 52, 58, 60, 61, 63, 65, 65, 70, 72, 78, 78, 83, 88, 101, 103, 108, 110, 112, 114, 116, 122, 127, 134, 137, 139, 140, 149, 150, 153, 158, 160, 169, 180, 184, 192, 196, 197, 206, 214, 219, 227, 230, 235, 238, 246, 254, 260, 266, 273, 274, 277, 290, 297, 298, 305, 308, 309, 326, 330, 337, 349, 355, 357, 368, 374, 381, 383, 399, 399, 408, 430, 432, 438, 453, 454, 469, 485, 494, 504, 510, 520, 537, 554, 557, 589, 592, 601, 602, 628, 640, 643, 670, 728, 866, 871, 902], "q = (1/2, 1/2, 1/2)": [36, 46, 49, 52, 55, 59, 63, 65, 67, 67, 67, 72, 74, 74, 75, 78, 81, 88, 98, 98, 108, 111, 116, 118, 119, 120, 124, 128, 130, 140, 142, 148, 152, 160, 161, 174, 180, 180, 185, 191, 192, 199, 204, 206, 217, 219, 221, 223, 232, 239, 243, 244, 257, 265, 269, 275, 275, 290, 294, 298, 300, 307, 314, 317, 321, 335, 345, 353, 357, 371, 376, 380, 388, 388, 410, 415, 425, 435, 438, 460, 469, 480, 501, 506, 515, 518, 535, 537, 556, 562, 592, 600, 613, 613, 614, 621, 631, 670, 814, 816, 873, 878], "q = (0, 1/2, 0)": [36, 37, 44, 47, 51, 54, 58, 59, 60, 62, 73, 74, 80, 80, 86, 86, 97, 97, 101, 105, 111, 114, 115, 120, 125, 126, 129, 132, 139, 140, 147, 147, 150, 156, 158, 166, 167, 176, 184, 195, 200, 206, 208, 215, 226, 229, 234, 237, 243, 249, 250, 255, 259, 264, 269, 270, 285, 287, 288, 297, 306, 314, 314, 327, 339, 340, 349, 356, 362, 366, 368, 370, 381, 383, 389, 397, 423, 429, 443, 449, 461, 472, 489, 496, 512, 517, 534, 539, 557, 565, 582, 603, 606, 607, 627, 641, 645, 661, 807, 833, 868, 879], "q = (1/2, 1/2, 0)": [39, 45, 46, 52, 56, 57, 60, 60, 64, 67, 67, 71, 73, 76, 81, 84, 88, 90, 96, 102, 108, 112, 113, 116, 123, 123, 124, 128, 132, 135, 140, 147, 157, 159, 168, 169, 173, 174, 184, 192, 197, 202, 205, 207, 214, 219, 220, 229, 241, 244, 245, 249, 258, 261, 263, 270, 283, 288, 290, 296, 296, 310, 311, 326, 336, 341, 347, 354, 358, 363, 364, 375, 386, 388, 403, 414, 429, 430, 432, 458, 472, 474, 500, 507, 511, 524, 532, 541, 562, 563, 594, 594, 607, 610, 614, 622, 637, 670, 817, 818, 870, 876], "q = (1/2, 0, 1/2)": [40, 45, 45, 49, 52, 52, 55, 58, 58, 59, 59, 64, 66, 67, 68, 73, 76, 77, 80, 95, 97, 103, 107, 108, 122, 123, 129, 133, 133, 135, 149, 153, 156, 158, 167, 168, 177, 179, 180, 190, 196, 198, 203, 208, 217, 220, 225, 233, 234, 236, 238, 241, 255, 256, 263, 274, 281, 288, 293, 296, 312, 312, 315, 323, 334, 345, 348, 349, 360, 366, 369, 372, 378, 389, 414, 418, 432, 439, 449, 451, 469, 471, 492, 497, 502, 507, 544, 554, 557, 561, 562, 574, 590, 596, 620, 627, 636, 699, 754, 850, 864, 901], "q = (0, 1/2, 1/2)": [40, 43, 45, 48, 53, 54, 56, 57, 58, 63, 67, 69, 77, 82, 83, 87, 93, 95, 100, 105, 108, 110, 117, 119, 120, 127, 132, 133, 135, 140, 148, 149, 157, 157, 159, 165, 169, 175, 180, 192, 202, 204, 217, 222, 224, 226, 231, 235, 239, 248, 251, 254, 255, 269, 270, 276, 280, 284, 299, 300, 303, 310, 315, 322, 328, 328, 347, 350, 365, 365, 372, 376, 383, 388, 388, 399, 428, 432, 439, 444, 466, 487, 487, 493, 512, 519, 527, 534, 561, 571, 588, 599, 606, 608, 633, 635, 644, 658, 804, 825, 872, 886], "q = (1/2, 0, 0)": [41, 44, 45, 48, 49, 52, 52, 53, 57, 59, 60, 64, 66, 67, 71, 72, 76, 81, 88, 93, 99, 101, 107, 112, 120, 126, 128, 133, 136, 137, 146, 147, 160, 161, 163, 170, 175, 178, 188, 193, 197, 199, 206, 212, 214, 218, 222, 225, 231, 237, 250, 251, 258, 261, 262, 273, 282, 288, 288, 291, 300, 311, 312, 321, 324, 342, 348, 352, 357, 363, 375, 376, 392, 395, 414, 420, 431, 432, 442, 444, 458, 470, 490, 497, 506, 509, 546, 551, 555, 561, 561, 576, 590, 595, 625, 628, 636, 703, 760, 841, 864, 901]}, "dispersion_cm-1": {"(ζ, 0, 0)": {"ζ = 0": [0, 0, 0, 42, 47, 50, 51, 55, 56, 61, 61, 63, 65, 71, 74, 79, 85, "…", 729, 733, 838, 866, 902], "ζ = 1/4*": [23, 30, 44, 46, 48, 51, 53, 56, 58, 62, 63, 65, 68, 72, 73, "…", 712, 751, 840, 865, 902], "ζ = 1/2": [41, 44, 45, 48, 49, 52, 52, 53, 57, 59, 60, 64, 66, 67, 71, "…", 703, 760, 841, 864, 901]}, "(0, ζ, 0)": {"ζ = 0": [0, 0, 0, 42, 47, 50, 51, 55, 56, 61, 61, 63, 65, 71, 75, 79, 85, 85, "…", 694, 729, 840, 868, 902], "ζ = 1/4*": [21, 26, 46, 47, 51, 53, 56, 57, 59, 61, 64, 68, 75, 80, 84, "…", 677, 765, 848, 858, 896], "ζ = 1/2": [36, 37, 45, 47, 51, 54, 58, 59, 60, 62, 73, 74, 80, 81, 86, "…", 661, 807, 833, 868, 879]}, "(0, 0, ζ)": {"ζ = 0": [0, 0, 0, 42, 47, 50, 51, 55, 56, 61, 61, 63, 65, 71, 76, 78, 85, "…", 670, 729, 866, 871, 902], "ζ = 1/4*": [14, 14, 29, 43, 46, 50, 52, 56, 57, 61, 62, 63, 65, 71, 74, "…", 670, 728, 866, 871, 902], "ζ = 1/2": [20, 21, 40, 43, 47, 49, 52, 58, 60, 61, 63, 65, 65, 70, 72, 78, 78, "…", 670, 728, 867, 871, 902]}}, "density_of_states": {"bin_width_cm-1": 50, "percent_of_modes": [4, 15, 12, 9, 10, 9, 7, 7, 5, 4, 4, 5, 4, 1, 0, 1, 1, 2, 0]}, "mean_frequency_cm-1": 294, "mean_frequency_by_element_cm-1": {"Bi": 101, "Ta": 175, "O": 386}, "debye_temperature_of_the_mean_frequency_K": 564, "widest_gap_cm-1": 0, "zero_point_energy_meV_per_atom": 54.6, "vibrational_free_energy_meV_per_atom": {"50 K": 54, "100 K": 51, "200 K": 37, "298 K": 14, "600 K": -94, "1000 K": -293}, "vibrational_entropy_J_per_K_mol_atoms": {"50 K": 3.2, "100 K": 8.7, "200 K": 18.4, "298 K": 26.0, "600 K": 41.5, "1000 K": 53.8}, "isochoric_heat_capacity_J_per_K_mol_atoms": {"50 K": 5.4, "100 K": 10.7, "200 K": 17.3, "298 K": 20.4, "600 K": 23.5, "1000 K": 24.4}, "isochoric_specific_heat_at_298_K_J_per_g_K": 0.253, "mean_on_site_force_constant_N_per_m": {"Bi": 191, "Ta": 453, "O": 175}, "rms_displacement_along_one_axis_at_298_K_Å": {"Bi": 0.088, "Ta": 0.069, "O": 0.101}, "rms_displacement_along_one_axis_at_0_K_Å": {"Bi": 0.033, "Ta": 0.028, "O": 0.061}, "rms_displacement_by_axis_at_298_K_Å": {"Bi": {"a": 0.089, "b": 0.089, "c": 0.086}, "Ta": {"a": 0.069, "b": 0.064, "c": 0.074}, "O": {"a": 0.099, "b": 0.097, "c": 0.106}}}, "measured": ["Measured on Bi4Ta2O11 (phase not stated): heat capacity 21.36 J/(K·mol of atoms) (298.15 K).", "Measured on Bi4Ta2O11 (phase not stated): heat capacity 363.2 J/(mol K), or 21.36 J/(K·mol of atoms) (298.15 K).", "Measured on Bi4Ta2O11 (phase not stated): heat capacity 363.2 J/(mol K) (298.15 K).", "Measured on Bi4Ta2O11 (phase not stated): standard entropy 449.6 J/(mol K) (298.15 K, low-temperature heat capacity)."], "ground_state": {"method": "r²SCAN", "program": "dft", "energy_above_hull_meV_per_atom": 0, "magnetic_order": "none"}, "notes_on_the_results": {"notes": ["The optical frequencies at Γ are without the shift of the longitudinal modes, which takes none above the highest.", "The zone's boundary is listed only where a wave doubles the cell. The softest mode there has 67% of its kinetic energy on Bi and 23% on Ta.", "The spectrum has no gap wider than 6 cm⁻¹.", "The remaining notes are on the crystal's structure and ground state.", "The ground state's band edges weren't searched for again with spin–orbit coupling, so its gap with that may be too wide.", "Without spin–orbit coupling, a wide gap in r²SCAN of an oxide of Bi is typically within about 10% of the measured edge of absorption."]}, "run_times": {"this_property": ["r²SCAN single point, 460 runs: from 16 s (34 atoms, 32 k-points) to 3.4 min (68 atoms, 16 k-points) on 16 vCPUs, summing to 7.3 h.", "r²SCAN DFPT permittivity and Born charges with their ground state (34 atoms, 18 k-points, further k-points of its own for the field's response): 47 s on 16 vCPUs (AMD EPYC).", "phonopy, phonon spectrum and thermal properties from given force constants (34 atoms): 13 s on 4 vCPUs (AMD EPYC).", "phonopy, phonon density of states from given force constants (34 atoms): 5 s on 4 vCPUs (AMD EPYC).", "phonopy, phonon dispersion from given force constants (34 atoms): 2 s on 4 vCPUs (AMD EPYC).", "Together these used 116 vCPU-hours."]}}